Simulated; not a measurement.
{"formula": "Na2Ca3Br8", "space_group": "C2/m", "property": "lattice thermal conductivity", "of": {"temperature_K": 600}, "method": {"name": "the phonons' Boltzmann equation with three-phonon, four-phonon and isotope scattering, and wave-like tunnelling between branches, on forces from r²SCAN+rVV10", "program": "The DFT code, phono3py 4.13 and FourPhonon 1.3, with our own scripts for the force constants", "known_error": "In our tests near 300 K, some in PBEsol, crystals that were too anharmonic for this method or had imaginary modes came out at 0.3 to 4 times the measured value."}, "notes": ["The crystal is taken as perfectly ordered, and any mixing of its elements on one kind of site, as in a solid solution, would usually lower the conductivity, and greatly if their masses differ widely.", "An element's sites are numbered in the order in which the structure lists them.", "Wavevectors q are in the reciprocal axes of the conventional cell.", "The remaining notes are on the crystal's structure and ground state.", "The gap of a halide in r²SCAN+rVV10 is typically 25 to 35% too narrow, by our tests."], "caution": "Some of these results are doubtful; see the notes after them.", "structure": {"cell": {"a": 13.383, "b": 8.446, "c": 7.217, "beta": 92.49}, "sites": [["Na", "4i", 0.2825, 0, 0.9769], ["Ca", "2a", 0, 0, 0], ["Ca", "4h", 0, 0.2547, 0.5], ["Br", "4i", 0.1198, 0, 0.3385], ["Br", "4i", 0.3789, 0, 0.6369], ["Br", "8j", 0.126, 0.2319, 0.8375]], "relaxed_in": "r²SCAN+rVV10", "starting_structure": "a calculated one from the Alexandria database"}, "values": {"conductivity_W_per_m_K": null}, "ground_state": {"method": "r²SCAN+rVV10", "program": "dft", "energy_above_hull_meV_per_atom": 19, "magnetic_order": "none"}, "notes_on_the_results": {"notes": ["The conductivity isn't settled, since in displacements as large as thermal motion's at 600 K the cubic forces are 40.2% of the harmonic ones, and we trust force constants of the lattice at rest only up to 30%. The fitted force constants give no imaginary phonon.", "Its phonons' widths are on average 13.5% of their frequencies, where we trust this perturbation theory only up to 8%. Without four-phonon scattering, whose calculated rates are unsure once they are so high, the mean width would be 6.7%. The solution itself came to 0.42 W/(m K), as a mean over directions. That and the figures below may be far off, and count as no values. In our tests, crystals that were too anharmonic mostly came out at 0.4 to 0.9 times their measured conductivities, but CuI at 4 times. The force constants were fitted to the forces in 108 randomly displaced supercells, with Born charges found by perturbation theory with r²SCAN.", "By direction, the solution came to 0.31 W/(m K) along a, 0.45 along b and 0.50 along c, and its principal values are 0.29, 0.45 and 0.53. The lowest lies 17° from a.", "The heat capacity is 1.31 MJ/(m³ K). In displacements as large as classical thermal motion's, the cubic forces are 40% of the harmonic ones. The strongest bonds set that figure, which says little of a loosely held atom. Over all the modes, most of which carry little heat, the phonons' widths are on average 13.5% of their frequencies, and would be 6.7% without four-phonon scattering. Four-phonon collisions make 35% of the scattering of those that carry the heat.", "Half of the heat is carried by phonons below 24 cm⁻¹, and nine tenths below 104, in a spectrum that reaches 262. Half is carried by free paths of over 4.5 nm, in modes that hold 0.98% of the heat capacity. Half is carried by phonons that are faster than 1.3 km/s, and half by those that live longer than 3.3 ps. These medians follow whichever modes still carry the heat, so more scattering can raise them.", "By frequency, in steps of 20 cm⁻¹ from zero, the shares of the heat are 38, 31, 10, 7, 3, 3, 0, 0, 1 and 2%, with 5% above 200. By branch, counted from the lowest at each wavevector, the first 6 carry 16, 28, 23, 2, 2 and 3%, and the other 33 together 26%.", "These are the 8 modes with the largest shares of the heat on this mesh of 630 wavevectors, each with its number of equivalent wavevectors, its frequency, speed and lifetime, and their joint share: branch 3 at q = (0, 0, 1/9), ×2, 16 cm⁻¹, 3.3 km/s, 12 ps, 3.3%; branch 3 at q = (0, 1/7, 0), ×2, 18 cm⁻¹, 3.1 km/s, 11 ps, 3.1%; branch 3 at q = (1/5, 0, 0), ×2, 14 cm⁻¹, 3.0 km/s, 13 ps, 2.9%; branch 3 at q = (1/5, 1/7, 0), ×4, 21 cm⁻¹, 2.9 km/s, 6.4 ps, 2.5%; branch 2 at q = (0, 0, 1/9), ×2, 8 cm⁻¹, 1.6 km/s, 31 ps, 2.1%; branch 2 at q = (1/5, 1/7, 0), ×4, 13 cm⁻¹, 1.7 km/s, 15 ps, 2.0%; branch 2 at q = (0, 1/7, 1/9), ×4, 13 cm⁻¹, 1.6 km/s, 16 ps, 1.9%; branch 3 at q = (0, 1/7, 1/9), ×4, 24 cm⁻¹, 3.1 km/s, 4.0 ps, 1.8%. The modes nearest Γ also stand for the longer waves that the mesh misses, so their shares, and those of the lowest frequencies, depend on the mesh. The four-phonon rates are sampled at random, so the lifetime and share of a mode that is scattered mostly that way can be far off.", "It would be 35% higher without four-phonon scattering, the same with one isotope of each element, and the same by relaxation times, which treat every collision as resisting the flow. Tunnelling between modes gives 47% of it, or 0.20 W/(m K), which is left out of the shares of the heat above. Our own correction for the longest sound waves, which phono3py's mesh samples poorly, gives 7% of the conductivity. In grains of 100 nm, whose walls scatter every phonon, it is 0.40 W/(m K), or 95% as much. That includes 0.20 W/(m K) of tunnelling, which was calculated again with the walls' scattering added to the modes' widths. Of the heat in those grains, tunnelling aside, half is carried below 26 cm⁻¹ and nine tenths below 111, and the lowest three branches carry 64%. With tunnelling, the conductivity within such a grain is 0.29 W/(m K) along a, 0.43 along b and 0.48 along c. Tunnelling isn't calculated again for the mean values without four-phonon scattering and with one isotope of each element, but is held at 0.20 W/(m K).", "By the fitted force constants, the lowest optical mode at Γ is 38 cm⁻¹, with 94% of its kinetic energy on Br (80% on Br2 and 12% on Br3); and the lowest mode of the waves that double the cell, at the zone-boundary point q = (1, 0, 0), is 15 cm⁻¹, moving the atoms mostly along c, with 77% of its kinetic energy on Br (30% on Br1 and 24% on Br3) and 16% on Ca (10% on Ca2). Under 40 cm⁻¹ the fit can be off by tens of cm⁻¹, and can hide a weak instability. A mode can be low because its atoms are heavy, so these shares needn't show which atom is held most loosely.", "At 600 K its phonons are strongly damped. Heat then also shifts their frequencies, which is left out, and can change the value by a third or more.", "A separate calculation of its harmonic spectrum, by frozen waves, found no imaginary mode at its own wavevectors.", "The remaining notes are on the crystal's structure and ground state.", "The crystal's relaxation moved far from the starting structure."]}, "run_times": {"this_property": ["Drawing of randomly displaced supercells: 1 s on 4 vCPUs (AMD EPYC).", "r²SCAN+rVV10 single point, 110 runs: from 5 s (39 atoms, 4 k-points) to 41 s (65 atoms, 2×2×2 k-mesh) on 16 vCPUs, summing to 26 min.", "r²SCAN+rVV10 single point, 2 runs (39 atoms, 2 k-points): 27 s each on 4 vCPUs (Intel Xeon).", "r²SCAN DFPT permittivity and Born charges with their ground state (13 atoms, 30 k-points, further k-points of its own for the field's response): 30 s on 16 vCPUs (Intel Xeon).", "phono3py and FourPhonon, phonon Boltzmann transport with three-phonon scattering and randomly sampled four-phonon processes, after a fit of force constants to given forces (13 atoms, 630 three-phonon q-points): 6.6 min on 16 vCPUs (AMD EPYC).", "Together these used 8.9 vCPU-hours."]}}